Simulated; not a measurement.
{"material": "amorphous Y₆₂Ta₃₂Al₆ oxide", "family": "amorphous high-κ oxides", "design": {"base": "Y", "second": "Ta", "second_percent": 32, "third": "Al", "third_percent": 6, "fourth": null, "fourth_percent": 0, "nitrogen": 0}, "nominal_atomic_percent": {"Al": 2.13, "O": 64.54, "Ta": 11.35, "Y": 21.99}, "method": "One cell of this glass, which learned potentials quenched from the melt and DFT then relaxed. One cell's values scatter about the glass's. Springs kept the hot anions from pairing. So fast a quench leaves more disorder than a real glass has, and the composition may really crystallise or unmix. VASP then calculated the cells in r²SCAN+rVV10 at one k-point, without spin. A cell counts as relaxed if no force is over 0.15 eV/Å. A learned potential proposes how the ions follow a strain or a field, and directions in which it slides are pinned. That can leave one cell's modulus a fifth too high. The moduli are Voigt's averages, an upper bound. Neighbours are counted within 1.32 times the cation's usual distance to its three nearest anions, and their means are over the cations. The mean bond length averages each kind of bond's median. The formation energy is from the elements' crystals and molecules, whose runs had their own cutoff and k-meshes, with no correction. The electrons' responses are plain r²SCAN's. The spectrum is of independent electrons on a finer mesh, with the empty bands raised by HSE06's shift. Tauc's line is fitted where α is 30,000 to 200,000 per cm, and no gap is given where it ends well below the cells' lowest transitions. The index is at 633 nm, from ε∞ in a finite field, with that spectrum's dispersion.", "check_against_measurements": {"summary": "Against measurements on dense films and bulk glasses of oxides and oxynitrides, this method's mean error, and its root-mean-square error in a change, were: density 1% low and 5% (45 cases); Young's modulus 18% low and 21% (29 cases); index 1% high and 3% (34 cases); dielectric constant κ 3% low and 37% (76 cases); Tauc gap 13% low and 23% (31 cases, and 1 with no value). Over amorphous materials of all sorts, they were 1% high and 2% for 50 bond lengths, and 1% high and 13% for 53 coordination numbers. No formation energy or thermal conductivity was compared.", "properties": {"density": {"bar": "met", "least_change_taken_as_resolved": "12%"}, "Young's modulus": {"bar": "missed, with an error in a change of 21% (23% among films), against a bar of 11% and 64% for predicting no change", "least_change_taken_as_resolved": "26%"}, "refractive index": {"bar": "missed, with an error in a change of 4.1% among films, against a bar of 3.5% and 19% for predicting no change", "least_change_taken_as_resolved": "7%"}, "dielectric constant κ": {"bar": "missed, with an error in a change of 37% (45% among films), against a bar of 15% and 90% for predicting no change", "least_change_taken_as_resolved": "57%"}, "Tauc gap": {"bar": "missed, with an error in a change of 23%, against a bar of 9% and 39% for predicting no change", "least_change_taken_as_resolved": "26%"}, "mean bond length": {"bar": "missed, with an error in a change of 2.7% among films, against a bar of 2% and 22% for predicting no change", "least_change_taken_as_resolved": "4%"}, "mean coordination number": {"bar": "missed, with an error in a change of 13% (15% among films), against a bar of 10% and 69% for predicting no change", "least_change_taken_as_resolved": "17%"}}}, "atoms_in_the_cell": {"Al": 3, "O": 65, "Ta": 11, "Y": 22}, "density_g_per_cm3": 6.344, "youngs_modulus_gpa": 131.964, "mean_coordination": 6.5, "mean_bond_length_angstrom": 2.203, "formation_energy_ev_per_atom": -3.553, "bulk_modulus_gpa": 122.122, "shear_modulus_gpa": 49.99, "failures": [], "structure_from_the_learned_potential": {"cubic_cell_side_angstrom": 11.028, "positions_angstrom": {"Al": [[4.092, 3.841, 2.548], [1.885, 1.958, 2.346], [6.725, 6.501, 1.276]], "O": [[6.892, 10.834, 1.547], [9.537, 9.916, 2.189], [1.023, 8.791, 8.537], [8.69, 3.577, 10.018], [7.287, 5.541, 5.014], [7.353, 9.898, 9.91], [4.801, 4.433, 4.085], [5.478, 9.643, 8.316], [3.078, 7.711, 7.099], [2.283, 5.494, 9.88], [4.134, 10.759, 10.277], [2.872, 10.876, 5.145], [1.536, 5.455, 6.873], [6.445, 2.506, 5.17], [8.166, 8.335, 4.52], [0.2, 1.626, 2.145], [1.235, 9.199, 3.267], [3.405, 8.27, 9.786], [1.468, 10.114, 0.213], [7.693, 10.473, 7.002], [5.533, 4.432, 9.448], [9.557, 4.277, 7.286], [5.855, 4.569, 1.351], [3.374, 2.549, 6.391], [3.044, 0.611, 2.779], [6.054, 8.118, 6.204], [7.763, 5.648, 11.019], [10.071, 5.469, 4.853], [5.122, 2.367, 2.576], [9.031, 3.126, 3.873], [2.947, 6.209, 4.143], [10.702, 6.353, 0.159], [9.712, 8.929, 10.542], [5.526, 0.937, 6.882], [8.876, 0.824, 8.83], [8.883, 2.029, 6.302], [3.176, 4.904, 1.468], [7.354, 8.269, 1.09], [5.927, 7.055, 2.964], [10.823, 6.537, 8.397], [10.123, 7.502, 3.081], [7.975, 3.029, 1.451], [0.412, 3.827, 10.896], [4.256, 9.434, 1.968], [2.95, 10.705, 7.853], [11.021, 2.481, 8.522], [10.882, 10.688, 6.272], [8.433, 0.169, 4.289], [4.452, 5.247, 6.865], [5.149, 6.886, 0.344], [6.489, 7.309, 8.978], [2.667, 3.078, 3.457], [9.359, 0.628, 0.296], [0.599, 2.975, 5.578], [5.821, 10.87, 4.588], [1.745, 7.095, 1.564], [7.106, 2.648, 8.195], [4.06, 8.603, 4.386], [0.879, 0.224, 9.04], [2.523, 2.005, 0.7], [0.39, 7.892, 5.644], [8.12, 5.719, 2.474], [0.46, 4.841, 2.284], [8.854, 8.256, 7.864], [5.985, 2.018, 10.68]], "Ta": [[6.985, 8.623, 7.713], [8.616, 6.546, 4.101], [1.461, 5.325, 0.655], [9.024, 2.611, 8.366], [8.391, 10.03, 0.538], [7.246, 0.78, 5.673], [9.887, 3.562, 5.511], [2.426, 9.917, 9.566], [6.706, 3.784, 10.808], [2.953, 9.853, 3.486], [1.196, 7.37, 7.236]], "Y": [[0.591, 4.583, 8.664], [5.058, 6.469, 5.091], [4.233, 9.655, 6.483], [6.883, 3.832, 3.343], [6.431, 0.613, 8.9], [4.504, 0.911, 1.011], [9.1, 1.313, 2.43], [1.45, 1.003, 6.937], [9.561, 4.546, 1.071], [3.88, 7.026, 2.096], [9.091, 6.975, 9.69], [0.493, 1.453, 10.803], [0.847, 6.509, 3.752], [4.342, 1.589, 4.581], [2.66, 4.321, 5.403], [10.091, 10.098, 8.237], [0.141, 8.563, 1.157], [5.422, 8.894, 10.596], [5.373, 3.329, 7.179], [4.246, 6.25, 9.014], [10.139, 9.529, 4.456], [6.511, 9.271, 3.159]]}}, "structure_relaxed_by_dft": {"cubic_cell_side_angstrom": 10.987, "positions_angstrom": {"Al": [[4.117, 3.836, 2.486], [1.875, 1.964, 2.324], [6.727, 6.482, 1.309]], "O": [[6.798, 10.776, 1.5], [9.464, 9.905, 2.216], [1.052, 8.741, 8.548], [8.46, 3.499, 9.814], [7.257, 5.528, 5.028], [7.328, 9.844, 9.855], [4.762, 4.47, 4.039], [5.426, 9.527, 8.324], [3.092, 7.678, 7.08], [2.296, 5.428, 9.818], [4.17, 10.742, 10.208], [2.817, 10.839, 5.117], [1.512, 5.451, 6.776], [6.362, 2.544, 5.184], [8.151, 8.345, 4.564], [0.181, 1.64, 2.151], [1.22, 9.118, 3.265], [3.403, 8.225, 9.81], [1.478, 10.09, 0.238], [7.615, 10.451, 7.055], [5.56, 4.352, 9.357], [9.545, 4.259, 7.236], [5.784, 4.555, 1.405], [3.327, 2.563, 6.394], [3.017, 0.605, 2.75], [6.052, 8.102, 6.177], [7.743, 5.582, 0.03], [10.039, 5.506, 4.833], [5.127, 2.345, 2.572], [9.016, 3.185, 3.795], [2.933, 6.256, 4.115], [10.639, 6.335, 0.203], [9.679, 8.903, 10.505], [5.343, 0.841, 6.827], [8.964, 0.796, 8.848], [8.984, 1.999, 6.194], [3.155, 4.891, 1.442], [7.361, 8.228, 1.085], [5.936, 7.061, 2.976], [10.817, 6.506, 8.391], [10.047, 7.482, 3.043], [7.92, 3.024, 1.405], [0.334, 3.829, 10.823], [4.23, 9.39, 1.928], [2.933, 10.668, 7.835], [0.03, 2.451, 8.401], [10.847, 10.653, 6.271], [8.343, 0.217, 4.334], [4.427, 5.227, 6.844], [5.165, 6.825, 0.348], [6.53, 7.233, 8.966], [2.693, 3.064, 3.417], [9.301, 0.65, 0.335], [0.645, 2.998, 5.484], [5.801, 10.866, 4.61], [1.75, 7.076, 1.519], [7.124, 2.294, 7.759], [4.112, 8.618, 4.358], [0.887, 0.215, 9.031], [2.499, 2.012, 0.673], [0.378, 7.904, 5.637], [8.071, 5.695, 2.488], [0.497, 4.819, 2.301], [8.85, 8.209, 7.84], [5.947, 2.004, 10.596]], "Ta": [[6.98, 8.573, 7.702], [8.567, 6.559, 4.108], [1.448, 5.311, 0.632], [9.018, 2.535, 8.25], [8.35, 9.996, 0.535], [7.198, 0.872, 5.783], [9.896, 3.592, 5.447], [2.439, 9.881, 9.546], [6.686, 3.76, 10.827], [2.934, 9.813, 3.465], [1.214, 7.348, 7.206]], "Y": [[0.62, 4.545, 8.573], [5.034, 6.473, 5.103], [4.266, 9.683, 6.45], [6.841, 3.84, 3.373], [6.28, 0.541, 8.886], [4.505, 0.888, 1.025], [9.039, 1.303, 2.463], [1.446, 1.022, 6.919], [9.554, 4.53, 1.176], [3.875, 6.992, 2.093], [9.047, 6.916, 9.662], [0.456, 1.453, 10.763], [0.84, 6.548, 3.749], [4.318, 1.582, 4.58], [2.668, 4.317, 5.323], [10.098, 10.021, 8.246], [0.138, 8.544, 1.164], [5.414, 8.85, 10.625], [5.276, 3.3, 7.246], [4.269, 6.235, 8.988], [10.079, 9.544, 4.477], [6.487, 9.283, 3.213]]}}, "run_times": ["melt and quench on the learned potential PET-MAD-S 1.6 (with VASP's single points, to correct its pressure), 6 runs (96 to 102 atoms): 8,175 to 9,013 s each on 4 vCPUs (AMD EPYC).", "r²SCAN+rVV10 relaxation in VASP, 6 runs (96 to 102 atoms): 281 to 2,901 s each on 16 vCPUs (AMD EPYC, Intel Xeon).", "r²SCAN response to a field in VASP, 4 runs (96 to 102 atoms): 1,045 to 1,536 s each on 16 vCPUs (AMD EPYC, Intel Xeon).", "r²SCAN+rVV10 force constants in VASP, 4 runs (96 to 102 atoms): 455 to 804 s each on 16 vCPUs (AMD EPYC, Intel Xeon).", "r²SCAN+rVV10 elastic constants in VASP, 6 runs (96 to 102 atoms): 1,010 to 1,914 s each on 16 vCPUs (AMD EPYC).", "HSE06 levels in VASP, 4 runs (96 to 102 atoms): 233 to 530 s each on 16 vCPUs (AMD EPYC).", "r²SCAN optical spectrum in VASP, 4 runs (96 to 102 atoms): 833 to 900 s each on 16 vCPUs (AMD EPYC, Intel Xeon)."]}